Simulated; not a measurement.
{"formula": "LaAuOTe", "space_group": "Cmme", "property": "spin–orbit splittings at the band edges", "method": {"name": "r²SCAN with spin–orbit coupling", "program": "dft", "known_error": "In our tests on 11 semiconductors with no atom heavier than tellurium, r²SCAN's split-off energies were typically 5% under the measured ones (in Carrier and Wei, arXiv:cond-mat/0403409), while its gaps are usually too narrow, and its spin splittings have had only one test against measurement (Sakano et al., arXiv:1205.3005)."}, "notes": ["The bands, and so the gap, were made self-consistent with spin–orbit coupling, with no atom moved.", "The crystal has an inversion, which with time reversal keeps every level twofold, so no band's spins are split.", "Coordinates of k are in the reciprocal axes of the conventional cell.", "The remaining notes are on the crystal's structure and ground state.", "With spin–orbit coupling a gap in r²SCAN is usually too narrow, so it needn't be nearer the real one than the gap without."], "caution": "The crystal's structure or ground state is in some doubt; see the notes after the results.", "structure": {"cell": {"a": 5.969, "b": 6.017, "c": 10.331}, "sites": [["La", "4g", 0, 0.25, 0.3872], ["Au", "4e", 0.25, 0.25, 0], ["O", "4b", 0.25, 0, 0.5], ["Te", "4g", 0, 0.25, 0.7881]], "relaxed_in": "r²SCAN", "starting_structure": "a calculated one from the Open Quantum Materials Database"}, "values": {"r²SCAN_gap_without_the_coupling_eV": 0.74, "r²SCAN_gap_with_the_coupling_eV": 0.61, "valence_top_at": "zone-boundary point k = (0, 0, 0.5)", "conduction_bottom_at": "near k = (0.81, 0, 0)", "valence_spin_splitting_meV": 0, "valence_spin_splitting_coefficient_α_eV_Å": 0, "conduction_spin_splitting_meV": 0, "conduction_spin_splitting_coefficient_α_eV_Å": 0}, "ground_state": {"method": "r²SCAN", "program": "dft", "energy_above_hull_meV_per_atom": 51, "magnetic_order": "none"}, "notes_on_the_results": {"notes": ["Without the coupling, neither edge is a threefold level that lies clear of the other bands, so no split-off energy is given.", "The remaining notes are on the crystal's structure and ground state.", "Without spin–orbit coupling, a narrow gap in r²SCAN of a compound of Sb, Te, Hg or Tl can be too wide as well as too narrow."]}, "run_times": {"this_property": ["r²SCAN+SOC single point with band energies (8 atoms, 100 k-points, with a search for the band edges over many further k-points): 15 s on 16 vCPUs (AMD EPYC)."]}}